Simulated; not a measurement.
{"formula": "KNaS", "space_group": "Pnma", "property": "point defect", "of": {"defect": "Mg on Na's site"}, "method": {"name": "HSE06 supercell at one k-point, with the atoms held where r²SCAN left them after a search in PBEsol, and corrected for its size", "program": "VASP 6.6.1, with our DFT code for the band gap and the permittivities, and pydefect 0.10.1 for the correction"}, "notes": ["Charges from +1 to −1 were calculated, in a supercell of 48 atoms whose images lie 11.4 Å apart. There, at one mean-value k-point, away from Γ, VASP relaxed eleven defect structures with PBEsol, and then, with r²SCAN, the best at each charge that the defect held. A relaxation stops, often at its first step in the second functional, once it is predicted to gain under 4 meV more in the first or 8 meV in the second, and that gain is counted. One that runs out of steps may have up to 50 meV left. The size correction (after Kumagai and Oba) uses a static permittivity of 7.4 to 8.1 by axis.", "Only the nearest neighbours are listed, so longer bonds may be left out.", "The remaining notes are on the crystal's structure and ground state.", "The gap in r²SCAN is typically 20 to 30% too narrow, by our tests."], "caution": "Some of these results are doubtful; see the notes after them.", "values": {"host_band_gap_eV": 3.62, "stable_charges": [1, 0], "transition_levels": [{"charges": "+1/0", "above_valence_band_eV": 3.54, "below_conduction_band_eV": 0.07, "kind": "shallow donor"}]}, "structure": {"cell": {"a": 7.783, "b": 4.632, "c": 8.297}, "sites": [["K", "4c", 0.0121, 0.25, 0.1845], ["Na", "4c", 0.146, 0.25, 0.5757], ["S", "4c", 0.282, 0.25, 0.8953]], "relaxed_in": "r²SCAN", "starting_structure": "a calculated one from the Materials Project"}, "ground_state": {"method": "r²SCAN", "program": "our DFT code", "energy_above_hull_meV_per_atom": 0, "magnetic_order": "none"}, "notes_on_the_results": {"notes": ["VASP then ran HSE06 on two of the defect's structures and on the perfect cell, with the atoms held. Those are the states that were stable in r²SCAN or might become so, and the hybrid hasn't tested any other charge. The valence-band top is the perfect cell's highest level, moved by r²SCAN's step from its k-point to the true top, and the gap of 3.6 eV is HSE06's by our DFT code.", "As the Fermi level rises through the gap, the defect's charge goes from +1 to 0. (+1/0) is shallow: no deeper state of its electron was found, and a hydrogen-like model with a calculated band mass of 0.32 free-electron masses binds it by roughly 0.073 eV. No negative state was found to be stable in the gap.", "Counting from the valence-band top, the study from r²SCAN's energies, in the same gap, has (+1/0) shallow, about 0.073 eV from the conduction-band bottom by a hydrogen-like model.", "At a charge of +1, it has 4 S at 2.54 to 2.57 Å and 3 K at 3.36 to 3.49 Å, where Na had 4 S at 2.81 to 2.86 Å and 3 K at 3.29 to 3.41 Å.", "In HSE06 some of the charge is in a band at a charge of 0, so that state is left out.", "At a charge of −1 the extra electrons spread widely from each of the search's usual starting structures that settled in PBEsol, whose conduction band lies too low. So four distorted starting structures were relaxed again at a k-point where that band lies 0.77 eV higher. The lowest structure that kept those electrons localised was relaxed in r²SCAN at the usual k-point, and kept them there too.", "These further numbers aren't settled. A state at a charge of 0 isn't counted, since some of the charge is in a band. If it is counted, then by HSE06's own states, at +1 and 0, (+1/0) lies 0.19 eV inside the conduction band. The energy of so spread an electron depends on the cell. At its one k-point, the perfect crystal's lowest empty level lies 0.65 eV above the conduction-band bottom, and the electron gains up to 0.11 eV by exchange with itself.", "A shallow level's depth isn't the hybrid's own, since the model takes its mass and permittivity from the study in r²SCAN. HSE06 often makes so wide a gap too narrow, by a few tenths of an eV or, in the widest, by over 2 eV, so levels may lie further from one edge or both than is given, and one just inside the true gap may be missed."], "on_the_method": {"known_error": "Twenty donors' levels were 0.13 eV from measured ones on average, but the eight deeper than 0.1 eV were 0.3 off and the worst 1.2."}}, "run_times": {"this_property": ["Our DFT code, r²SCAN single point (12 atoms, 45 k-points): 6 s on 4 vCPUs (Intel Xeon Platinum 8488C).", "Our DFT code, HSE06 single point (12 atoms, 16 k-points): 25 s on 16 vCPUs (Intel Xeon).", "Our DFT code, r²SCAN single point with band energies (12 atoms, 72 k-points, bands at 4 k-points): 12 s on 4 vCPUs (Intel Xeon).", "Our DFT code, r²SCAN DFPT Γ-point phonons, permittivity and Born charges with their ground state (12 atoms, 45 k-points, further k-points of its own for the field's response): 42 s on 4 vCPUs (AMD EPYC 9R45).", "pydefect, finite-size charge corrections, 12 runs: 2 to 3 s each on 4 vCPUs, summing to 31 s.", "Its runs, timed or not, include those on the perfect crystal, and the semilocal search for the defect's structures."]}}